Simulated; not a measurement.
{"formula": "K2NaIrCl6", "space_group": "I4/m", "property": "band gap", "method": {"name": "HSE06, without phonons or spin–orbit coupling, but for the values that name the coupling", "program": "dft", "known_error": "We have no test on such crystals, and in our tests on nine compounds of Pd, Pt or Ir without moments, none an oxide, fluoride or chloride, HSE06 missed the measured gap by 0.3 eV on average, either way."}, "notes": ["If this gap lies between the filled and the empty d levels of Ir, excitations within that shell can absorb light far below it.", "The change that spin–orbit coupling makes to the gap is from HSE06 made self-consistent with it.", "Coordinates of k are in the reciprocal axes of the conventional cell."], "structure": {"cell": {"a": 6.915, "c": 10.225}, "sites": [["K", "4d", 0, 0.5, 0.25], ["Na", "2a", 0, 0, 0], ["Ir", "2b", 0, 0, 0.5], ["Cl", "4e", 0, 0, 0.2693], ["Cl", "8h", 0.2088, 0.3245, 0]], "relaxed_in": "r²SCAN+rVV10", "starting_structure": "a calculated one from the Open Quantum Materials Database"}, "values": {"band_gap_eV": 3.3, "gap_type": "indirect", "valence_top_at": "zone-boundary point k = (0.5, 0.5, 0.5)", "conduction_bottom_at": "zone-boundary point k = (0, 0, 1)", "least_direct_gap_eV": 3.34, "least_direct_gap_at": "zone-boundary point k = (0, 0, 1)", "band_gap_with_spin_orbit_eV": 3.15, "gap_type_with_spin_orbit": "direct, or nearly so", "least_direct_gap_with_spin_orbit_eV": 3.15}, "ground_state": {"method": "r²SCAN+rVV10", "program": "dft", "energy_above_hull_meV_per_atom": 17, "band_gap_eV": 2.12, "band_gap_with_spin_orbit_eV": 1.95, "magnetic_order": "none"}, "run_times": {"this_property": ["HSE06 single point with band energies, 2 runs (10 atoms, bands at 1 k-point): 6 s (16 k-points) and 17 s (4×4×4 k-mesh) on 16 vCPUs (Intel Xeon).", "HSE06+SOC single point with band energies (10 atoms, 16 k-points, bands at 1 k-point): 49 s on 16 vCPUs (Intel Xeon).", "Together these used 19 vCPU-minutes."]}}